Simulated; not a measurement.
{"formula": "CuP10", "space_group": "P-1", "property": "point defect", "of": {"defect": "Cu vacancy", "site": ["Cu", "2i", 0.2294, 0.1176, 0.468]}, "method": {"name": "r²SCAN+rVV10 supercell at one k-point, searched from several starting structures in PBEsol, corrected for its size, and set against HSE06's band edges", "program": "VASP 6.6.1, with our DFT code for the band edges and the permittivity, and pydefect 0.10.1 for the correction"}, "notes": ["Charges from +3 to −1 were calculated, in a supercell of 88 atoms whose images lie 12.9 Å apart. There, at one mean-value k-point, away from Γ, VASP relaxed 16 defect structures with PBEsol, and then, with r²SCAN+rVV10, the best at each charge that the defect held. A relaxation stops, often at its first step in the second functional, once it is predicted to gain under 4 meV more in the first or 8 meV in the second, and that gain is counted. One that runs out of steps may have up to 50 meV left. The size correction (after Kumagai and Oba) uses a static permittivity of 7.8 to 12.4 by axis. Of two sites it is on the one that is lowest at a charge of +1, by 0.19 eV in PBEsol. Its other charges were started only there, and on another site its levels may differ.", "The remaining notes are on the crystal's structure and ground state.", "The gap in r²SCAN+rVV10 is typically 20 to 30% too narrow, by our tests."], "caution": "Some of these results are doubtful; see the notes after them.", "structure": {"cell": {"a": 7.114, "b": 11.495, "c": 11.83, "alpha": 68.08, "beta": 83.5, "gamma": 84.02}, "sites": [["Cu", "2i", 0.2294, 0.1176, 0.468], ["Cu", "2i", 0.2262, 0.823, 0.7524], ["P", "2i", 0.0542, 0.3203, 0.9201], ["P", "2i", 0.0547, 0.5482, 0.6916], ["P", "2i", 0.0619, 0.8305, 0.462], ["P", "2i", 0.0672, 0.1018, 0.2005], ["P", "2i", 0.1626, 0.8968, 0.2638], ["P", "2i", 0.1672, 0.6307, 0.5004], ["P", "2i", 0.1725, 0.1276, 0.0086], ["P", "2i", 0.1848, 0.355, 0.7338], ["P", "2i", 0.2258, 0.4393, 0.9776], ["P", "2i", 0.2491, 0.2044, 0.259], ["P", "2i", 0.2504, 0.9054, 0.5453], ["P", "2i", 0.239, 0.6117, 0.795], ["P", "2i", 0.4796, 0.4271, 0.2918], ["P", "2i", 0.4892, 0.6497, 0.0567], ["P", "2i", 0.4766, 0.9063, 0.2677], ["P", "2i", 0.4881, 0.1594, 0.5327], ["P", "2i", 0.4794, 0.6381, 0.5127], ["P", "2i", 0.4849, 0.1471, 0.0131], ["P", "2i", 0.4925, 0.8862, 0.7923], ["P", "2i", 0.5002, 0.6278, 0.2487]], "relaxed_in": "r²SCAN+rVV10", "starting_structure": "a calculated one from the Materials Project"}, "values": {"host_band_gap_eV": 1.67, "stable_charges": [1, 0, -1], "further_charges_may_be_stable": true, "transition_levels": [{"charges": "+1/0", "above_valence_band_eV": null, "below_conduction_band_eV": null}, {"charges": "0/-1", "above_valence_band_eV": null, "below_conduction_band_eV": null}], "formation_energy_with_fermi_level_at_valence_band_top_eV": {"+1": 0.46, "0": null, "-1": 1.48}, "formation_energy_with_fermi_level_in_mid_gap_eV": 0.64, "growth_for_these_energies": {"favours_the_defect": "most", "chemical_potentials_from_elements_at_0_K_eV": {"Cu": -0.76}, "in_equilibrium_with": ["elemental P"]}, "opposite_growth": {"chemical_potentials_from_elements_at_0_K_eV": {"Cu": -0.62}, "in_equilibrium_with": ["solid Cu₂P₇ from the Materials Project"], "adds_to_formation_energy_eV": 0.14}, "unpaired_electrons": {"+1": 0, "0": 1, "-1": 0}}, "ground_state": {"method": "r²SCAN+rVV10", "program": "our DFT code", "energy_above_hull_meV_per_atom": 0, "magnetic_order": "none"}, "notes_on_the_results": {"notes": ["Aligned by the mean electrostatic potential, HSE06's valence-band top lies 0.31 eV below r²SCAN+rVV10's, and its conduction-band bottom 0.20 eV above r²SCAN+rVV10's, whose gap is 1.15 eV with the supercell's settings. Unless it is said below, a deep level stays put while those edges move, so its depth changes by that edge's shift.", "At a charge of +1, one P atom nearby moves 1.0 Å towards the site, and then has 3 P at 2.25 to 2.43 Å. At a charge of 0, with one unpaired electron and 49% of the atoms' spin on two P, its 4 nearest P (at first 2.23 to 2.29 Å away) move by up to 0.2 Å inwards. At a charge of −1, its 4 nearest P (at first 2.23 to 2.29 Å away) move about 0.05 Å inwards.", "At a charge of 0 the defect can capture an electron from the conduction-band bottom, which frees 0.99 eV. Its luminescence isn't settled, since its level (0/−1) turns on whether one of its orbitals moves with a band edge, which is in doubt, so these numbers are only for information. The atoms then move, by 2.4 amu^½ Å in mass-weighted distance, and give 0.19 eV to phonons, so the emission peaks at 0.80 eV. By the forces that set off that motion, the phonons' mean energy is 30 meV, and so the Huang–Rhys factor is 6.4. That makes the band 0.18 eV wide at half its height in the cold, and 0.25 eV at 300 K. The two states' parabolas cross 0.85 eV up, which is the classical barrier to capture without light. Any error in HSE06's gap passes into these energies.", "A separate search, for the crystal's doping limits, found this defect lower, with a formation energy at the valence-band top of 1.22 eV at a charge of −1, though perhaps on another site. So a stable charge or a level may be missing or wrong here.", "These numbers aren't settled, and are only for information. With the Fermi level at the valence-band top, the formation energy came out at 0.80 eV at a charge of 0. Counted from the valence-band top, the runs put the level (+1/0) at 0.34 eV and the level (0/−1) at 0.68 eV.", "With the Fermi level less than 0.20 eV below the conduction-band bottom its energy is below zero, so it would form until it had pushed the Fermi level back.", "The energy at a charge of 0 and the levels beside it aren't settled, since they turn on whether one of its orbitals shifts with a band edge from r²SCAN to HSE06. Only the nearest neighbours are listed, so longer bonds may be left out."], "on_the_method": {"known_error": "This sort of defect wasn't checked systematically, but donors' levels deeper than 0.1 eV were 0.4 eV from measured ones on average, and anion vacancies' 0.6 eV; formation energies were 0.5 eV off for Schottky and Frenkel pairs, nearly all in halides, and a like calculation of neutral oxygen vacancies was 0.8 eV off."}}, "run_times": {"this_property": ["Our DFT code, r²SCAN single point, 2 runs (44 atoms): 15 s (12 k-points) and 27 s (54 k-points) on 16 vCPUs (AMD EPYC).", "Our DFT code, r²SCAN single point with band energies, 3 runs (44 atoms, 12 k-points): from 28 s (bands at 45 k-points) to 51 s (bands at 84 k-points) on 16 vCPUs (AMD EPYC), summing to 1.9 min.", "Our DFT code, HSE06 single point with band energies (44 atoms, 8 k-points, bands at 5 k-points): 7.0 min on 32 vCPUs (AMD EPYC).", "Our DFT code, r²SCAN single point with band energies (44 atoms, 24 k-points, bands at 4 k-points): 15 s on 16 vCPUs (AMD EPYC).", "Our DFT code, r²SCAN DFPT Γ-point phonons, permittivity and Born charges with their ground state (44 atoms, 36 k-points, further k-points of its own for the field's response): 10 min on 16 vCPUs (AMD EPYC).", "pydefect, finite-size charge corrections, 17 runs: 2 to 3 s each on 4 vCPUs, summing to 43 s.", "Its runs, timed or not, include those on the perfect crystal, and any on an element, but not those behind its hull of competing phases."]}}